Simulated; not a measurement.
{"formula": "CdZnSe2", "space_group": "P3m1", "property": "point defect", "of": {"defect": "Cd on Zn's site"}, "method": {"name": "HSE06 supercell at one k-point, with the atoms held where r²SCAN+rVV10 left them after a search in PBEsol, and corrected for its size", "program": "VASP 6.6.1, with our DFT code for the band gap and the permittivities, and pydefect 0.10.1 for the correction"}, "notes": ["Charges from +2 to −2 were calculated, in a supercell of 48 atoms whose images lie 10.7 Å apart. There, at one mean-value k-point, away from Γ, VASP relaxed 15 defect structures with PBEsol, and then, with r²SCAN+rVV10, the best at each charge that the defect held. A relaxation stops, often at its first step in the second functional, once it is predicted to gain under 4 meV more in the first or 8 meV in the second, and that gain is counted. One that runs out of steps may have up to 50 meV left. The size correction (after Kumagai and Oba) uses a static permittivity of 9.5 to 9.7 by axis.", "VASP then ran HSE06 on one of the defect's structures and on the perfect cell, with the atoms held. Those are the states that were stable in r²SCAN or might become so, and the hybrid hasn't tested any other charge. The valence-band top is the perfect cell's highest level, moved by r²SCAN's step from its k-point to the true top, and the gap of 1.8 eV is HSE06's by our DFT code.", "An electron that might trap itself beside it wasn't sought. Only the nearest neighbours are listed, so longer bonds may be left out.", "The remaining notes are on the crystal's structure and ground state.", "The gap in r²SCAN+rVV10 is typically 20 to 30% too narrow, by our tests."], "values": {"host_band_gap_eV": 1.76, "stable_charges": [0], "transition_levels": []}, "structure": {"cell": {"a": 4.13, "c": 6.857}, "sites": [["Cd", "1a", 0, 0, 0], ["Zn", "1b", "1/3", "2/3", 0.492], ["Se", "1a", 0, 0, 0.3836], ["Se", "1b", "1/3", "2/3", 0.8476]], "relaxed_in": "r²SCAN+rVV10", "starting_structure": "a calculated one from the Open Quantum Materials Database"}, "ground_state": {"method": "r²SCAN+rVV10", "program": "our DFT code", "energy_above_hull_meV_per_atom": 29, "magnetic_order": "none"}, "notes_on_the_results": {"notes": ["The defect is neutral at every Fermi level, with no level found in the gap. No positive state was found to be stable in the gap. No negative state was found to be stable in the gap.", "Counting from the valence-band top, the study from r²SCAN+rVV10's energies, in the same gap, has no level in the gap.", "At a charge of 0, it has 4 Se at 2.60 to 2.65 Å, where Zn had 4 Se at 2.44 to 2.50 Å.", "The remaining notes are on the crystal's structure and ground state.", "Another structure of this formula, one built by analogy in space group I-42d, lies 25 meV per atom below the crystal."], "on_the_method": {"known_error": "This sort of defect wasn't checked systematically, but donors' levels deeper than 0.1 eV were 0.3 eV from measured ones on average, and anion vacancies' 0.5 eV."}}, "run_times": {"this_property": ["Our DFT code, r²SCAN single point, 2 runs (4 atoms): 5 s (144 k-points) and 8 s (450 k-points) on 4 vCPUs (AMD EPYC).", "Our DFT code, r²SCAN single point with band energies, 2 runs (4 atoms, 144 k-points): 7 s (bands at 4 k-points) and 10 s (bands at 82 k-points) on 4 vCPUs (AMD EPYC).", "Our DFT code, HSE06 single point (4 atoms, 196 k-points): 22 s on 16 vCPUs (Intel Xeon).", "Our DFT code, r²SCAN single point with band energies (4 atoms, 240 k-points, bands at 4 k-points): 9 s on 4 vCPUs (Intel Xeon).", "Our DFT code, r²SCAN DFPT Γ-point phonons, permittivity and Born charges with their ground state (4 atoms, 288 k-points, 648-point k-mesh for the density and further k-points of its own for the field's response): 41 s on 16 vCPUs (Intel Xeon).", "pydefect, finite-size charge corrections, 12 runs: 2 to 3 s each on 4 vCPUs, summing to 27 s.", "Its runs, timed or not, include those on the perfect crystal, and the semilocal search for the defect's structures."]}}